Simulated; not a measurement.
{"material": "amorphous Hf₀.₉La₀.₁O₁.₉₅ on Si₃Ge", "family": "amorphous insulators on silicon, germanium and other cubic channels", "design": {"channel": "Si3Ge", "host": "Hf", "guest": "La", "share": 0.1, "nitrogen": 0}, "what": "band alignment of amorphous Hf₀.₉La₀.₁O₁.₉₅ and Si₃Ge(001), as the mean of 10 stacks", "method": "A stack is periodic, with two abrupt interfaces on Si₃Ge(001), and has no native oxide, interlayer, hydrogen or fixed charge. The insulator has just enough extra anions to take the electrons of the faces' cut bonds. The channel is an unstrained, ordered cell of eight atoms, and not a random alloy. The insulator was melted and quenched between the faces by the learned potential PET-MAD, with every mass set to 25 u, under restraints that keep the channel whole, its back bonds free of anions, the anions apart and the film unpolarised. Then r²SCAN relaxed it for up to about eight steps at one k-point, with the channel's inner planes held, and lined up the two sides by the potentials at their atoms. The insulator's edges are medians over 6 cells of the glass alone, which PET-MAD quenched and r²SCAN relaxed. They are from PBE0 with 1/ε∞ of exact exchange, in one snapshot of PET-MAD's zero-point and 300 K vibrations. The channel's edges are HSE06's at r²SCAN's lattice, with the valence edge raised as spin–orbit coupling raises r²SCAN's. The code is our DFT code, but for the channel's lattice and spin–orbit shift and the glass's ε∞, which are VASP's. The optical permittivity is from r²SCAN in VASP.", "check_against_measurements": {"summary": "This method failed its check, against internal photoemission from one group on 12 channels and photoemission from seven groups on silicon. Between channels, a change in the insulator's conduction edge over the channel's valence edge was 0.68 eV off (root mean square), where 0.5 was allowed and predicting no change gives 0.70. A change of insulator was 0.69 eV off for electrons, against 0.64, and 0.87 for holes, against 0.92. Without silica, both were about twice as far off as predicting no change. Against internal photoemission, the conduction edges of insulators other than silica lay 0.5 eV too low on silicon, on average, and 0.5 eV too high on germanium. Barriers for holes were 0.7 eV too high on average, and Al₂O₃'s and HfO₂'s on silicon 0.9 to 2.3 eV too high. Nine of the alloy channels weren't compared, SiGe among them. The channel's gap, which the barrier for electrons subtracts, is unchecked, as are the density, the permittivity and the bonds.", "properties": {}}, "caveats": ["The potential feels no long-range field, and it sets where the ions near the interface end up, and so the interface's dipole. Melting eight pairs again in r²SCAN moved their mean barriers by up to 0.7 eV, and the standard errors leave that out.", "A stack has a gap if r²SCAN gives it over 0.3 eV at its one k-point. The others are averaged in, and the mean is unsound if they are the majority.", "By our own rule, a cell is partly crystallised if its cations' strongest Bragg peak is over half a perfect crystal's. Glassy ones have 0.15 to 0.4 of it, and some lie between.", "The hybrid's gaps of these glasses can miss those of real films by about 2 eV either way. Silica's is 9.9 eV against a measured 8.9 (Afanas'ev and Stesmans, 2000)."], "against_photoemission": "This very pair wasn't compared. In the check's HfO₂ on Si, the insulator's conduction edge over the channel's valence edge is 0.65 eV below the median of 3 series of measurements (whose values span 0.1 eV), and the barrier for holes is 1.12 eV above the median of 6 series of measurements (whose values span 0.6 eV). In the check's Hf₀.₉Si₀.₁O₂ on Si, the insulator's conduction edge over the channel's valence edge is 0.25 eV below one group's measured value, and the barrier for holes is 0.63 eV above one group's measured value. This design may miss by another amount.", "percent_of_stacks_with_a_gap": 100.0, "channel_gap_ev": 0.915, "values": {"electron_barrier_ev": 1.855, "hole_barrier_ev": 3.307, "insulator_gap_ev": 6.077, "density_g_cm3": 8.592, "optical_permittivity": 4.111}, "standard_errors_of_sampling": {"electron_barrier_ev": 0.111, "hole_barrier_ev": 0.102, "insulator_gap_ev": 0.053, "density_g_cm3": 0.15, "optical_permittivity": 0.062}, "standard_deviation_between_stacks_ev": 0.302, "with_the_glass_edges_from": {"r2scan": {"electron_barrier_ev": 1.324, "hole_barrier_ev": 2.391}, "hse06": {"electron_barrier_ev": 1.729, "hole_barrier_ev": 3.087}, "dielectric_dependent_pbe0_at_rest": {"electron_barrier_ev": 2.061, "hole_barrier_ev": 3.449}}, "partly_crystallised_but_counted_with_the_rest": {"stacks": "0 of 10", "cells_of_the_glass": "0 of 6"}, "definitions": "The barrier for holes is the channel's valence edge less the insulator's, and that for electrons is the insulator's conduction edge less the channel's. By our own rule, the glass's valence edge passes over one filled level for every 20 anions, which in oxides usually puts it 0.2 to 0.7 eV under the highest, and with nitrogen can put it further. Its conduction edge passes over up to as many empty levels that are spread over fewer than ten atoms.", "run_times": ["r²SCAN and HSE06 on the channel's crystal in our DFT code (8 atoms): 120 s on 16 vCPUs (Intel Xeon).", "melt, quench and vibrations of the glass with PET-MAD, 6 runs (106 atoms): 1,339 to 1,938 s each on 4 vCPUs (AMD EPYC).", "r²SCAN relaxation of the glass in our DFT code, 6 runs (106 atoms): 173 to 441 s each on 16 vCPUs (AMD EPYC, Intel Xeon).", "levels of the glass in our DFT code, once with HSE06 and twice with dielectric-dependent PBE0, 6 runs (106 atoms): 516 to 2,639 s each on 16 vCPUs (AMD EPYC, Intel Xeon).", "melt and quench of the insulator on the channel with PET-MAD, 10 runs (216 atoms): 539 to 1,127 s each on 16 vCPUs (AMD EPYC, Intel Xeon).", "r²SCAN relaxation of the stack in our DFT code, 10 runs (216 atoms): 195 to 488 s each on 16 vCPUs (AMD EPYC, Intel Xeon)."]}